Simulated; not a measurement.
{"formula": "Ca3Ti2O7", "space_group": "Cmc2_1", "property": "vacancy", "of": {"defect": "O vacancy", "site": ["O", "4a", 0, 0.3215, 0.5516], "charge": 0}, "method": {"name": "r²SCAN supercell, relaxed in a fixed cell", "program": "dft", "known_error": "In 25 pure metals the vacancy's energy was 0.3 eV from the measured one on average and up to 1.1 eV off, and O's in twelve oxides 0.8 eV and up to 1.9; no alloy or metallic compound was checked, and of magnetic compounds only two oxides, whose O vacancies were 0.3 and 0.9 eV too high."}, "notes": ["It is in a supercell of 96 atoms that repeats every 10.9 Å.", "In the compound the chemical potential of O is at most its element's, and wherever it is lower, the vacancy costs less by as much.", "This functional tends to spread electrons that may really be localised, with a distortion and a deep level, and no starting structure was made to localise one.", "Only the neutral defect was calculated, though in a crystal with a gap a charged one may cost less.", "An element's sites are numbered in the order in which the structure lists them.", "The remaining notes are on the crystal's structure and ground state.", "The gap in r²SCAN is typically 20 to 30% too narrow, by our tests."], "caution": "Some of these results are doubtful; see the notes after them.", "structure": {"cell": {"a": 19.385, "b": 5.406, "c": 5.451}, "sites": [["Ca", "4a", 0, 0.2462, 0], ["Ca", "8b", 0.1876, 0.2415, 0.0761], ["Ti", "8b", 0.0996, 0.2499, 0.5438], ["O", "4a", 0, 0.3215, 0.5516], ["O", "8b", 0.0843, 0.0388, 0.2446], ["O", "8b", 0.1121, 0.4601, 0.824], ["O", "8b", 0.1976, 0.1861, 0.5164]], "relaxed_in": "r²SCAN", "starting_structure": "a calculated one from the Materials Project"}, "values": {"formation_energy_with_its_atom_put_in_its_element_eV": 5.34, "the_same_with_no_atom_moved_eV": 6.59, "element_as": "O₂ molecules", "change_of_net_moment_muB": 0.0}, "ground_state": {"method": "r²SCAN", "program": "dft", "energy_above_hull_meV_per_atom": 11, "magnetic_order": "none"}, "notes_on_the_results": {"notes": ["Of the sites that DFT relaxed, the cheapest is O1.", "Relaxing moves the nearest atoms: 2 Ti by 0.22 Å outwards on average; 1 Ca by 0.21 Å outwards.", "The crystal's gap in r²SCAN is 2.90 eV, and the vacancy leaves 2.0 electrons in the conduction band or near it. Electrons or holes crowd the band of so small a cell, and an estimate of that, 0.26 eV, has been taken off the energy. Even so, the vacancy's energy can lie 0.5 eV from a lone one's.", "A learned potential (PET-OMat) gave DFT its first guesses, and found no other low minimum by pushing the atoms around this vacancy. Also relaxed: O3, 0.35 eV higher (its largest move is O's 0.69 Å, its shortest new contact is Ca–O at 2.45 Å and its highest filled level lies about 3.1 eV above the valence band); O2, 0.53 eV higher (its largest move is O's 0.32 Å and its highest filled level lies about 3.1 eV above the valence band); O4, 0.54 eV higher (its largest move is Ca's 0.21 Å and its highest filled level lies about 2.9 eV above the valence band)."]}, "run_times": {"this_property": ["The learned potential PET-OMat, relaxations of a supercell with a vacancy (95 atoms, 4 defect positions): 2.2 min on 16 vCPUs (AMD EPYC).", "r²SCAN relaxation in a fixed cell, 12 runs (9 k-points): from 40 s (95 atoms, 5 steps) to 2.9 min (95 atoms, spin-polarised, 7 steps) on 16 vCPUs (AMD EPYC), summing to 21 min.", "r²SCAN single point, 21 runs: from 14 s (24 atoms, 64 k-points) to 5.5 min (95 atoms, 9 k-points, spin-polarised) on 16 vCPUs (AMD EPYC), summing to 34 min.", "r²SCAN single point (24 atoms, 36 k-points): 20 s on 4 vCPUs (AMD EPYC).", "Together these used 15 vCPU-hours.", "Its runs, timed or not, include those on the perfect crystal, but not any shared ones behind its element's energy."]}}